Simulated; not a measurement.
{"property": "core-level binding energies and their shifts (XPS)", "surface": "α-cristobalite SiO₂(101) with 4.9 single silanols per nm²", "species": "Ta(NtBu)(NMe2)3 ((tert-butylimido)tris(dimethylamido)tantalum), after a reaction on the surface. It has become C10H29N4Ta (with H2 from the slab, bonded to the surface's O). Within the slab 2 O–H bonds opened.", "structure_from": "r²SCAN+rVV10 in our DFT code relaxed it, after a search with a learned potential. That search was for the whole adsorbate and met this product on the way, so other products may lie lower, and the barrier to it wasn't calculated. In that functional it lies at -2.77 eV from the clean slab and the free adsorbate.", "series": ["Core levels of the products of the adsorption of compounds of Ta on α-cristobalite SiO₂(101) with 4.9 single silanols per nm², changing the ligands", "Core levels of the products of the adsorption of Ta(NtBu)(NMe2)3 on the metals, nitrides and oxides that meet in selective deposition, changing the surface"], "slab": "The slab was cut from the bulk crystal, with two sheets of tetrahedra. Its lowest layers are held at the bulk's places, and their cut bonds are capped with H. Its top was annealed with the learned potential PET-MAD-S 1.6, and r²SCAN+rVV10 then chose among several forms. Here its cell has 64 O, 32 Si, 43 H, Ta, 10 C and 4 N in all, on 1.63 nm², which makes 0.61 of the added species per nm².", "definition": "A binding energy is the energy that takes one electron out of that atom's core shell, with the other electrons relaxed and the nuclei held, as in the main line of an X-ray photoelectron spectrum (XPS). It counts from the clean face's vacuum level, with the substrate's own lines held where they are on the clean face, as spectra are aligned in practice. A measured spectrum counts from the sample's Fermi level, and so lies several eV lower, so it's the distances between the lines here, the substrate's included, that compare with one. A shift is this line less the other, so that a positive one is a higher binding energy. Its initial-state part is the change in the depth of the shell's Kohn–Sham level without a hole, and its final-state part is the rest, which is negative where the hole is better screened. Satellites, multiplets and vibrations are left out.", "method": "Plane-wave PAW DFT in VASP 6.6.1, in r²SCAN, HSE06 and PBEsol, all on that one structure, with a cutoff of 450 eV, real-space projectors, Gaussian smearing of 0.05 eV, the Γ point, and the Coulomb kernel cut off across the vacuum. The PAW files are O, Si_GW, H, Ta_pv, C and N_GW. Each energy is the difference of two self-consistent total energies, with and without the hole (ΔSCF). The hole is spherical and has no spin, and the rest of the core is frozen. The runs have no spin. The electron leaves the slab. Our own classical correction turns the thin slab, with a hole in every cell, into a thick solid with one hole. It treats the hole as a charge in a layered dielectric (after Komsa and Pasquarello, Phys. Rev. Lett. 110, 095505, 2013), whose permittivity is the slab's own answer to a field in r²SCAN. With a hole the bands' fillings are held, with few or no empty bands, so VASP's warnings of too few bands and of their order are expected. The energy is minimised until a step gains under 3 meV, or for at most 16 steps (twice, if those still gain over 30), in PBEsol from the ground state's orbitals, and then in each other functional from the last one's. That aims at the state which grows out of the ground state, though where the hole pulls an empty level down, electrons can drift into it. Charges are Bader's, from critic2, and count the hole's own. They're only a rough guide to a shift, since a hole makes its atom's basin swell, and the border between two atoms of one element moves easily. So a species' gain of Bader electrons overstates what the hole draws from the slab, most of all where its atom is bonded to the surface. A bond here is a distance within about 0.4 Å of the sum of two covalent radii.", "scale": "The calculation gives only differences, so each functional is made to match one measured line of each element, which no shift depends on: Ta 4f7/2 at 21.6 eV from the Fermi level in tantalum (as given by the X-Ray Data Booklet), with HSE06 made to match r²SCAN on TaCl5 gas instead; N 1s at 405.52 eV in NH3 gas (as given by Jana and Herbert, 2023); C 1s at 290.84 eV in CH4 gas (as given by Wang and Chong, 2025); O 1s at 539.9 eV in H2O gas (as given by Ozaki et al., 2016); Si 2p3/2 at 107.1 eV in SiH4 gas (our estimate from the 107.3 eV that Ozaki et al., 2016 give for Si 2p, which we take for the doublet's centre). ", "known_errors": "Our lab check was on OH, water and small molecules on oxides, half of them on TiO₂. r²SCAN missed 14 measured shifts between two lines of one element in one sample by 0.30 eV on average, or 11% of their mean size (HSE06 by 0.31 eV and PBEsol by 0.29 eV), and by 1.1 at most, and had the right sign in 14 of the 14 of 0.2 eV or more. It missed 4 distances between lines of unlike elements by 0.34 eV on average, or 0.16% (HSE06 by 0.26 eV and PBEsol by 0.53 eV), and by 0.5 at most. That met our own marks. It had no case like this one, with such a species on this sort of substrate, so these values' errors may be larger. A transition metal's own line in a compound is less sure: r²SCAN missed 6 measured shifts of Ti, Cr, Fe and Co between gases by 0.45 eV on average, or 18% (HSE06 by 0.30 eV). The scale of Ta is set in a metallic crystal, and carries over to other materials less well. On such scales r²SCAN's binding energies of gases were off from measurements by -0.1 to +0.1 eV for Sn, -1.2 to -0.3 eV for Ti, -1.1 to -0.3 eV for Cr, +0.3 to +0.4 eV for Fe and +0.2 to +0.9 eV for Co (at most 0.3%), and no other element was tested. A distance between such a line and another element's has that error too, and shifts between like compounds should be surer. On the molecules by which we chose the PAW files, r²SCAN's shifts differed on average from those of all-electron PySCF, whose whole core relaxes, by 0.19 eV for Ta (6%; 3 molecules; 0.07 eV in the final-state part alone), 0.04 eV for N (1%; 8 molecules; 0.02 eV in the final-state part alone), 0.05 eV for C (1%; 10 molecules; 0.03 eV in the final-state part alone), 0.03 eV for O (2%; 8 molecules; 0.05 eV in the final-state part alone) and 0.18 eV for Si (7%; 6 molecules; 0.11 eV in the final-state part alone). In tests on a few insulators and semiconductors, a line moved by 0.03 eV on average and 0.16 at most with the holes twice as far apart, at the same coverage (21 holes, in PBEsol); by 0.03 eV on average and 0.10 at most with a thicker slab (9 holes, in PBEsol); by 0.01 eV on average and 0.08 at most with a finer k-mesh (15 holes, in PBEsol); by 0.03 eV on average and 0.13 at most with a cutoff of 600 eV and exact projectors (9 holes, in r²SCAN). Between our thin slabs of one compound, the distance of the substrate's own lines from each other varies by up to about 0.4 eV (0.7 in SrTiO₃). No shift of a surface species from a free molecule was checked against measurements, and such a one also has the error of the face's vacuum level. The lines are for this coverage, and include the field of the species in the other cells. In three PBEsol tests outside metals, a quarter of the coverage moved a line by 0.14 to 0.37 eV, or 14 to 27% of the species' change to the vacuum level. A line also depends on its structure: bonds 0.02 Å shorter moved one molecule's Hf 4f by 0.22 eV.", "substrate": {"about": "Its own lines are of a hole on one atom near the clean slab's middle, which is only 4 Å under its outermost atoms, moved by their initial-state shifts to the mean of that element's atoms there.", "binding_energy_eV": {"Si 2p3/2": {"r²SCAN": 108.64, "HSE06": 108.69, "PBEsol": 108.4}, "O 1s": {"r²SCAN": 537.97, "HSE06": 537.95, "PBEsol": 537.94}}, "electronic_permittivity_in_the_slab's_middle_in_r²SCAN": 2.2, "change_of_the_vacuum_level_from_the_clean_face's_in_r²SCAN_eV": -1.14}, "lines": [{"line": "Ta 4f7/2", "atom": "Ta1", "which_is": "Ta in C10H29N4Ta, bonded to 4 N, and to O of the surface", "atoms_like_it_with_itself": 1, "bond_lengths_ang": {"N": [1.76, 2.0, 2.26, 2.27], "surface O": [1.96]}, "height_over_the_clean_face's_outermost_heavy_atom_ang": 1.9, "binding_energy_eV": {"r²SCAN": 30.51, "HSE06": 30.43, "PBEsol": 30.04}, "shifts": [{"from": "free Ta(NtBu)(NMe2)3's Ta bonded to 4 N", "eV": {"r²SCAN": 1.5, "HSE06": 1.53, "PBEsol": 1.43}, "initial-state_part_in_r²SCAN_eV": 1.96, "final-state_part_in_r²SCAN_eV": -0.46}], "in_r²SCAN": {"bader_charge_without_and_with_the_hole_e": [2.51, 2.31], "species'_gain_of_bader_electrons_with_the_hole": 0.21, "correction_for_the_hole's_images_already_included_eV": 2.3}}, {"line": "N 1s", "atom": "N2", "which_is": "N in C10H29N4Ta, bonded to H, 2 C and Ta", "atoms_like_it_with_itself": 2, "bond_lengths_ang": {"H": [1.05], "C": [1.48, 1.48], "Ta": [2.27]}, "hydrogen_bonds": ["donated to O, 1.80 Å from the H"], "height_over_the_clean_face's_outermost_heavy_atom_ang": 1.5, "binding_energy_eV": {"r²SCAN": 405.49, "HSE06": 405.59, "PBEsol": 405.53}, "shifts": [{"from": "free Ta(NtBu)(NMe2)3's N bonded to 2 C and Ta", "eV": {"r²SCAN": 2.31, "HSE06": 2.37, "PBEsol": 2.19}, "initial-state_part_in_r²SCAN_eV": 2.45, "final-state_part_in_r²SCAN_eV": -0.14}], "in_r²SCAN": {"bader_charge_without_and_with_the_hole_e": [-1.25, -1.21], "species'_gain_of_bader_electrons_with_the_hole": 0.11, "range_of_the_like_atoms'_initial-state_shifts_from_this_one_eV": [0.0, 0.31], "correction_for_the_hole's_images_already_included_eV": 2.24}}, {"line": "C 1s", "atom": "C3", "which_is": "C in C10H29N4Ta, bonded to 3 H and N", "atoms_like_it_with_itself": 6, "bond_lengths_ang": {"H": [1.09, 1.1, 1.1], "N": [1.45]}, "height_over_the_clean_face's_outermost_heavy_atom_ang": 4.8, "binding_energy_eV": {"r²SCAN": 291.59, "HSE06": 291.63, "PBEsol": 291.54}, "shifts": [{"from": "free Ta(NtBu)(NMe2)3's C bonded to 3 H and N (the mean of 6 such atoms, at 290.95 eV in r²SCAN, which lie from 290.79 to 291.12)", "eV": {"r²SCAN": 0.63, "HSE06": 0.65, "PBEsol": 0.61}, "initial-state_part_in_r²SCAN_eV": 1.14, "final-state_part_in_r²SCAN_eV": -0.51}], "in_r²SCAN": {"bader_charge_without_and_with_the_hole_e": [0.37, -0.76], "species'_gain_of_bader_electrons_with_the_hole": 0.1, "range_of_the_like_atoms'_initial-state_shifts_from_this_one_eV": [-0.22, 0.35], "correction_for_the_hole's_images_already_included_eV": 2.44}}, {"line": "N 1s", "atom": "N4", "which_is": "N in C10H29N4Ta, bonded to C and Ta", "atoms_like_it_with_itself": 1, "bond_lengths_ang": {"C": [1.45], "Ta": [1.76]}, "height_over_the_clean_face's_outermost_heavy_atom_ang": 2.9, "binding_energy_eV": {"r²SCAN": 402.83, "HSE06": 402.92, "PBEsol": 403.0}, "shifts": [{"from": "free Ta(NtBu)(NMe2)3's N bonded to C and Ta", "eV": {"r²SCAN": 1.13, "HSE06": 1.16, "PBEsol": 1.08}, "initial-state_part_in_r²SCAN_eV": 1.6, "final-state_part_in_r²SCAN_eV": -0.47}], "in_r²SCAN": {"bader_charge_without_and_with_the_hole_e": [-1.22, -1.09], "species'_gain_of_bader_electrons_with_the_hole": 0.14, "correction_for_the_hole's_images_already_included_eV": 2.3}}, {"line": "N 1s", "atom": "N5", "which_is": "N in C10H29N4Ta, bonded to 2 C and Ta", "atoms_like_it_with_itself": 1, "bond_lengths_ang": {"C": [1.45, 1.45], "Ta": [2.0]}, "height_over_the_clean_face's_outermost_heavy_atom_ang": 3.3, "binding_energy_eV": {"r²SCAN": 403.99, "HSE06": 404.04, "PBEsol": 404.16}, "shifts": [{"from": "free Ta(NtBu)(NMe2)3's N bonded to 2 C and Ta", "eV": {"r²SCAN": 0.81, "HSE06": 0.82, "PBEsol": 0.82}, "initial-state_part_in_r²SCAN_eV": 1.4, "final-state_part_in_r²SCAN_eV": -0.59}], "in_r²SCAN": {"bader_charge_without_and_with_the_hole_e": [-1.25, -1.18], "species'_gain_of_bader_electrons_with_the_hole": 0.14, "correction_for_the_hole's_images_already_included_eV": 2.34}}, {"line": "C 1s", "atom": "C6", "which_is": "C in C10H29N4Ta, bonded to N and 3 C", "atoms_like_it_with_itself": 1, "bond_lengths_ang": {"N": [1.45], "C": [1.53, 1.53, 1.53]}, "height_over_the_clean_face's_outermost_heavy_atom_ang": 3.1, "binding_energy_eV": {"r²SCAN": 291.65, "HSE06": 291.75, "PBEsol": 291.72}, "shifts": [{"from": "free Ta(NtBu)(NMe2)3's C bonded to N and 3 C", "eV": {"r²SCAN": 0.77, "HSE06": 0.78, "PBEsol": 0.71}, "initial-state_part_in_r²SCAN_eV": 1.25, "final-state_part_in_r²SCAN_eV": -0.48}], "in_r²SCAN": {"bader_charge_without_and_with_the_hole_e": [0.47, -0.66], "species'_gain_of_bader_electrons_with_the_hole": 0.09, "correction_for_the_hole's_images_already_included_eV": 2.34}}, {"line": "C 1s", "atom": "C7", "which_is": "C in C10H29N4Ta, bonded to 3 H and C", "atoms_like_it_with_itself": 3, "bond_lengths_ang": {"H": [1.09, 1.09, 1.09], "C": [1.53]}, "height_over_the_clean_face's_outermost_heavy_atom_ang": 3.0, "binding_energy_eV": {"r²SCAN": 290.41, "HSE06": 290.46, "PBEsol": 290.41}, "shifts": [{"from": "free Ta(NtBu)(NMe2)3's C bonded to 3 H and C", "eV": {"r²SCAN": 0.65, "HSE06": 0.67, "PBEsol": 0.6}, "initial-state_part_in_r²SCAN_eV": 1.13, "final-state_part_in_r²SCAN_eV": -0.48}], "in_r²SCAN": {"bader_charge_without_and_with_the_hole_e": [-0.02, -1.08], "species'_gain_of_bader_electrons_with_the_hole": 0.07, "range_of_the_like_atoms'_initial-state_shifts_from_this_one_eV": [-0.13, 0.1], "correction_for_the_hole's_images_already_included_eV": 2.33}}, {"line": "O 1s", "atom": "O8", "which_is": "surface O bonded to Si, and to Ta of the species", "atoms_like_it_with_itself": 1, "bond_lengths_ang": {"Si": [1.6], "species Ta": [1.96]}, "height_over_the_clean_face's_outermost_heavy_atom_ang": 0.1, "binding_energy_eV": {"r²SCAN": 536.7, "HSE06": 536.69, "PBEsol": 536.74}, "shifts": [{"from": "the substrate's own line", "eV": {"r²SCAN": -1.27, "HSE06": -1.26, "PBEsol": -1.2}, "initial-state_part_in_r²SCAN_eV": -0.44, "final-state_part_in_r²SCAN_eV": -0.83}], "in_r²SCAN": {"bader_charge_without_and_with_the_hole_e": [-1.46, -0.84], "correction_for_the_hole's_images_already_included_eV": 2.18}}, {"line": "O 1s", "atom": "O9", "which_is": "surface O bonded to Si", "atoms_like_it_with_itself": 1, "bond_lengths_ang": {"Si": [1.58]}, "hydrogen_bonds": ["accepted from O, 1.81 Å from the H", "accepted from O, 2.23 Å from the H", "accepted from N, 1.80 Å from the H"], "height_over_the_clean_face's_outermost_heavy_atom_ang": -0.1, "binding_energy_eV": {"r²SCAN": 535.3, "HSE06": 535.24, "PBEsol": 535.44}, "shifts": [{"from": "the substrate's own line", "eV": {"r²SCAN": -2.67, "HSE06": -2.71, "PBEsol": -2.5}, "initial-state_part_in_r²SCAN_eV": -1.98, "final-state_part_in_r²SCAN_eV": -0.69}], "in_r²SCAN": {"bader_charge_without_and_with_the_hole_e": [-1.54, -0.86], "correction_for_the_hole's_images_already_included_eV": 2.1}}], "agreement_of_the_functionals": {"shifts_whose_sign_they_agree_on": 9, "shifts_whose_sign_they_disagree_on": 0, "their_mean_span": "0.09 eV, or 7% of the shifts' mean size"}, "clean_face's_top_atoms'_binding_energies_in_r²SCAN_eV": ["O bonded to H and Si, 0.3 Å deep: 538.52", "O bonded to 2 Si, 1.3 Å deep: 538.13", "O bonded to 2 Si, 1.9 Å deep: 538.04", "O bonded to 2 Si, 2.9 Å deep: 537.98"], "structure": {"about": "In Å, with z along the outward normal. The atoms with lines are numbered, and the rest of the species and the slab's nearest atoms follow.", "cell_ang": [[12.857, 0.0, 0.0], [-2.052, 12.692, 0.0], [0.0, 0.0, 24.0]], "atoms": ["Ta1 0.00 0.00 0.00", "N2 -0.72 2.11 -0.43", "C3 -1.27 -0.15 2.82", "N4 1.47 0.32 0.92", "N5 -1.43 -0.23 1.38", "C6 2.89 0.46 1.16", "C7 3.28 1.94 1.06", "O8 0.55 -0.15 -1.88", "O9 -2.99 2.44 -2.07", "H 0.73 -2.44 -0.96", "H -1.45 2.10 -1.19", "C 3.67 -0.33 0.10", "C 3.21 -0.06 2.57", "H 3.11 2.31 0.05", "H 4.34 2.07 1.30", "H 2.69 2.54 1.76", "H 4.75 -0.21 0.25", "H 3.42 0.03 -0.90", "H 3.44 -1.39 0.16", "H 2.91 -1.11 2.66", "H 4.28 0.01 2.77", "H 2.67 0.52 3.32", "C -1.16 -2.88 -0.47", "N 0.14 -2.25 -0.15", "C 0.75 -2.94 1.01", "H -1.79 -2.86 0.41", "H -1.64 -2.33 -1.28", "H -1.01 -3.92 -0.79", "H 1.76 -2.57 1.15", "H 0.77 -4.02 0.84", "H 0.16 -2.72 1.90", "C -2.82 -0.44 1.03", "H -2.96 -0.50 -0.05", "H -3.45 0.38 1.41", "H -3.21 -1.36 1.48", "H -0.22 0.00 3.08", "H -1.85 0.69 3.23", "H -1.64 -1.06 3.31", "C 0.35 3.03 -0.87", "C -1.43 2.74 0.71", "H 0.93 2.60 -1.68", "H -0.10 3.96 -1.23", "H 1.00 3.24 -0.03", "H -0.78 2.74 1.58", "H -1.70 3.77 0.45", "H -2.34 2.19 0.93", "Si -2.80 3.40 -3.31", "Si 0.90 0.43 -3.33", "H -2.93 0.64 -2.27", "O 1.32 -3.87 -2.19", "H -5.22 2.48 -1.99", "O -2.77 -0.35 -2.30", "H 2.28 -3.82 -2.03", "O 2.21 1.39 -3.26", "O -2.05 -2.50 -3.71", "O -1.55 4.48 -3.24", "O -0.38 1.33 -3.76", "O -2.55 2.51 -4.68", "O 1.15 -0.74 -4.42", "O -4.11 4.33 -3.63", "O 0.98 4.71 -3.90", "Si -2.90 -1.12 -3.73", "O -0.68 -4.66 -3.76", "O 4.32 -3.54 -1.95", "O -6.17 2.52 -2.20", "Si -0.51 5.26 -4.19", "Si -1.54 1.28 -4.88", "Si -2.14 -4.07 -4.12", "Si 0.90 -4.43 -3.67", "O 3.37 -1.91 -3.70"]}, "run_times": ["the ground state of a slab in VASP, in PBEsol and then r²SCAN and then HSE06, with its answer to a field (154 atoms): 1,969 s on 16 vCPUs (AMD EPYC).", "a core hole of a slab in VASP, in PBEsol and then r²SCAN and then HSE06, 9 runs (154 atoms): 856 to 1,172 s each on 16 vCPUs (AMD EPYC)."]}